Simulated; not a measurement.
{"formula": "BaYAuTe2Se", "space_group": "Cmcm", "property": "Seebeck coefficient against doping and temperature", "of": {"carriers": "holes"}, "method": {"name": "Boltzmann equation at a constant relaxation time, on HSE06's bands with spin–orbit coupling, as our own script fitted them to its levels and r²SCAN's", "program": "The DFT code and BoltzTraP2 26.3.1", "known_error": "In our tests on 16 doped crystals with gaps under 1 eV in r²SCAN, it missed 66 measured coefficients by 20 μV/K in the median, and nine in ten by under 70. Our checks add no k-points between the lines that a note describes, so a value can occasionally be off by several times what they show, above all where many bands cross near an edge, as in a supercell."}, "notes": ["Each mass is that of one parabolic band with as many holes and the same conductivity or Seebeck coefficient.", "The values without an axis are for grains of all orientations side by side.", "While one sign of carrier conducts, the coefficient depends on how the relaxation time changes with energy, and not on its length. The second set of values has scattering in proportion to the density of states, which in doped crystals missed measurements by more, nearly always falling short, and sometimes had the wrong sign.", "Doping only moves the Fermi level in the static crystal's bands, which is crude at 10²¹ per cm³. Phonon drag and polarons are left out, and whether the crystal can be so doped or so heated isn't calculated.", "The remaining notes are on the crystal's structure and ground state.", "Without spin–orbit coupling, a narrow gap in r²SCAN+rVV10 of a compound of Sb, Te, Hg or Tl can be too wide as well as too narrow.", "With spin–orbit coupling a gap in r²SCAN+rVV10 is usually too narrow, so it needn't be nearer the real one than the gap without."], "values": {"net_doping_per_cm3": [1e+18, 1e+19, 1e+20, 1e+21], "seebeck_coefficient_microvolt_per_K": {"300 K": [358, 176, 65, 24], "600 K": [470, 279, 130, 49], "900 K": [546, 353, 183, 72]}, "seebeck_coefficient_with_scattering_by_density_of_states_microvolt_per_K": {"300 K": [296, 117, 17, -1], "600 K": [391, 200, 52, 3], "900 K": [454, 260, 92, 8]}, "seebeck_coefficient_by_axis_microvolt_per_K": {"a": {"300 K": [355, 172, 55, 26], "600 K": [458, 266, 115, 51], "900 K": [530, 337, 169, 74]}, "b": {"300 K": [366, 185, 76, 22], "600 K": [487, 295, 144, 45], "900 K": [563, 369, 196, 69]}, "c": {"300 K": [360, 180, 78, 23], "600 K": [485, 295, 147, 49], "900 K": [565, 371, 199, 75]}}, "conductivity_over_relaxation_time_1e18_per_ohm_m_s": {"300 K": [0.081, 0.76, 5.4, 34], "600 K": [0.065, 0.62, 5.1, 33], "900 K": [0.054, 0.53, 4.7, 31]}, "conductivity_over_relaxation_time_by_axis_1e18_per_ohm_m_s": {"a": {"300 K": [0.15, 1.3, 8.6, 45], "600 K": [0.11, 1.0, 7.8, 44], "900 K": [0.086, 0.83, 6.9, 42]}, "b": {"300 K": [0.058, 0.55, 4.6, 34], "600 K": [0.05, 0.49, 4.5, 32], "900 K": [0.046, 0.45, 4.2, 30]}, "c": {"300 K": [0.04, 0.37, 3.0, 23], "600 K": [0.034, 0.33, 3.0, 23], "900 K": [0.031, 0.3, 2.9, 21]}}, "undoped_seebeck_coefficient_microvolt_per_K": {"600 K": 172, "900 K": 68}, "undoped_seebeck_coefficient_with_scattering_by_density_of_states_microvolt_per_K": {"600 K": 514, "900 K": 277}, "undoped_seebeck_coefficient_by_axis_microvolt_per_K": {"a": {"600 K": 144, "900 K": -8}, "b": {"600 K": 284, "900 K": 210}, "c": {"600 K": 110, "900 K": 112}}, "undoped_conductivity_over_relaxation_time_1e18_per_ohm_m_s": {"600 K": 3.3e-05, "900 K": 0.0028}, "undoped_conductivity_over_relaxation_time_by_axis_1e18_per_ohm_m_s": {"a": {"600 K": 5.7e-05, "900 K": 0.0047}, "b": {"600 K": 2.4e-05, "900 K": 0.0021}, "c": {"600 K": 1.9e-05, "900 K": 0.0015}}, "undoped_carriers_of_each_sign_per_cm3": {"600 K": 300000000000000.0, "900 K": 2.8e+16}, "fermi_level_below_the_valence_band_top_eV": {"300 K": [-0.04, 0.03, 0.17, 0.49], "600 K": [-0.15, -0.02, 0.15, 0.48], "900 K": [-0.29, -0.11, 0.11, 0.46]}, "conductivity_mass_in_electron_masses": {"300 K": [0.35, 0.37, 0.52, 0.83], "600 K": [0.44, 0.45, 0.55, 0.86], "900 K": [0.52, 0.53, 0.6, 0.9]}, "seebeck_mass_in_electron_masses": {"300 K": [0.35, 0.36, 0.48, 0.79], "600 K": [0.42, 0.43, 0.54, 0.82], "900 K": [0.51, 0.52, 0.59, 0.83]}, "highest_power_factor_over_relaxation_time_1e10_W_per_m_K2_s": {"300 K": 2.8, "600 K": 9.7, "900 K": 19}, "doping_at_that_power_factor_per_cm3": {"300 K": 3e+20, "600 K": 3e+20, "900 K": 4e+20}, "seebeck_coefficient_at_that_power_factor_microvolt_per_K": {"300 K": 49, "600 K": 85, "900 K": 112}, "with_a_coefficient_of_at_least_100_microvolt_per_K": {"highest_power_factor_over_relaxation_time_1e10_W_per_m_K2_s": {"300 K": 2.5, "600 K": 9.5}, "doping_at_that_power_factor_per_cm3": {"300 K": 2e+19, "600 K": 2e+20}, "seebeck_coefficient_at_that_power_factor_microvolt_per_K": {"300 K": 136, "600 K": 100}}, "gap_of_these_bands_eV": 1.18}, "structure": {"cell": {"a": 4.404, "b": 14.758, "c": 10.931}, "sites": [["Ba", "4c", 0, 0.2613, 0.25], ["Y", "4a", 0, 0, 0], ["Au", "4c", 0, 0.5304, 0.25], ["Te", "8f", 0, 0.3569, 0.5513], ["Se", "4c", 0, 0.9268, 0.25]], "relaxed_in": "r²SCAN+rVV10", "starting_structure": "a calculated one from the Open Quantum Materials Database"}, "ground_state": {"method": "r²SCAN+rVV10", "program": "dft", "energy_above_hull_meV_per_atom": 39, "magnetic_order": "none"}, "notes_on_the_results": {"notes": ["The bands are r²SCAN's, corrected by a fit to HSE06's own levels at 36 k-points. Near the edges the fit misses a point that is left out of it by about 2 meV, on average.", "The bands have a gap of 1.18 eV, against a gap of 0.88 eV in r²SCAN with spin–orbit coupling.", "Within 0.3 eV of their top, the valence bands have maxima at Γ (one valley) and at Γ (one valley, 0.21 eV lower).", "The sums count the calculated bands' states within 1.2 eV of the band edges, with BoltzTraP2's limit on the Fermi function's argument (fd._FD_XMAX) set to 60. For the second set, our script finds the mean squared velocity at each energy in bins of 0.005 meV, on up to eight randomly shifted k-meshes.", "BoltzTraP2 interpolated the bands from 354 k-points that symmetry leaves distinct, and misses further points near the edges by about 1 meV. The crystal's lattice planes lie up to 10.9 Å apart, so each k-point near a band edge was put on a line of 12 across the zone, at right angles to those planes. As a check, the sums were repeated with lines of half as many, and with a Fourier series that is smoother from one line to the next, each time with other random shifts. That changes the given tables of Seebeck coefficients and conductivities by 2% or less, with a coefficient's size taken as at least 86 μV/K and at most 500.", "The undoped values hang on the gap, and the coefficient above all on the assumption that electrons and holes have the same relaxation time. At 600 and 900 K they hold only for a perfect crystal, since a real one's defects can outnumber so few carriers. At 300 K so few carriers cross the gap that they aren't given.", "The highest power factor is sought among the dopings of 10¹⁷ to 10²¹ per cm³ that give the coefficient the carriers' own sign, and leave the Fermi level within 0.5 eV of the gap. At 300 and 600 K its coefficient is under 100 μV/K in size, so the carriers' own conduction of heat would leave a poor thermoelectric."]}, "run_times": {"this_property": ["r²SCAN single point, 2 runs (12 atoms): 13 s (45 k-points) and 21 s (120 k-points) on 4 vCPUs (AMD EPYC).", "r²SCAN single point with band energies (12 atoms, 80 k-points, bands at 71 k-points): 14 s on 16 vCPUs (AMD EPYC).", "r²SCAN single point with band energies (12 atoms, 80 k-points, bands at 15 k-points): 20 s on 4 vCPUs (AMD EPYC).", "r²SCAN+SOC single point with band energies, 7 runs (12 atoms, 81 k-points): from 19 s (bands at 6 k-points) to 69 s (bands at 82 k-points) on 16 vCPUs (Intel Xeon), summing to 4.1 min.", "Gaussian-process model of a hybrid's correction to the bands, 3 runs: 1 to 2 s each on 4 vCPUs, summing to 4 s.", "HSE06+SOC single point with band energies, 3 runs (12 atoms, 12 k-points, light settings): from 60 s (bands at 9 k-points) to 1.7 min (bands at 12 k-points) on 32 vCPUs (Intel Xeon), summing to 4.3 min.", "r²SCAN+SOC single point with band energies, 3 runs (12 atoms, 81 k-points, bands at 65 k-points): 1.9 to 2.1 min each on 16 vCPUs (Intel Xeon), summing to 6.0 min.", "BoltzTraP2, band interpolation and Boltzmann transport, 3 runs (12 atoms, 8 bands): from 11 s (354 irreducible k-points) to 15 s (271 irreducible k-points) on 4 vCPUs (AMD EPYC), summing to 40 s.", "BoltzTraP2, band interpolation and search for valleys (12 atoms, 8 bands, 165 irreducible k-points): 6 s on 4 vCPUs (AMD EPYC).", "Together these used 5.2 vCPU-hours."]}}